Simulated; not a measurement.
{"formula": "Ba2PdSe", "space_group": "Cmcm", "property": "relaxed structure and formation energy", "method": {"name": "r²SCAN+rVV10", "program": "dft"}, "notes": ["A learned potential took the relaxation's first steps, and DFT finished it. No distortion of lower symmetry was looked for, except any that an order of spins or orbitals brings, so the crystal may be unstable against one.", "The hull is built from a list of measured and predicted phases of these elements, in the same method. Most of those were relaxed by a learned potential and then loosely by DFT, which in a few left the potential's cell as it was.", "In our tests the cohesive energies of 22 transition metals missed by 0.4 eV per atom on average, and a compound carries its elements' errors in proportion.", "A label such as Ba1 counts that element's sites, in the structure's order.", "The formation energy is relative to bcc Ba, fcc Pd (ferromagnetic in r²SCAN+rVV10, unlike the real metal; the moments lower that metal by about 10 meV per Pd atom) and trigonal Se.", "Our list of phases has no other structure of this formula, so none was compared."], "caution": "Some of these results are doubtful; see the notes after them.", "values": {"formation_energy_eV_per_atom": -1.425, "energy_above_hull_meV_per_atom": 54, "cohesive_energy_eV_per_atom": 4.33, "band_gap_eV": 0.0, "states_at_fermi_level_per_eV_per_atom": 0.1, "unenhanced_sommerfeld_coefficient_mJ_per_K2_per_mol_of_atoms": 0.23, "density_g_per_cm3": 5.7, "volume_Å3_per_atom": 33.53, "magnetic_order": "none", "dimensions_of_bonding": 3, "is_polar": false, "nearest_neighbours_Å": {"Pd–Pd": 2.91, "Ba–Se": 3.24}, "neighbours": {"Ba1": "1 Se at 3.24 Å and 6 Pd (2 at 3.31 and 4 at 3.32 Å)", "Ba2": "5 Se (4 at 3.25 and 1 at 3.29 Å) and 1 Pd at 3.77 Å", "Pd": "2 Pd at 2.91 Å (107° apart) and 7 Ba (2 at 3.31, 4 at 3.32 and 1 at 3.77 Å)", "Se": "6 Ba (1 at 3.24, 4 at 3.25 and 1 at 3.29 Å) [SeBa₆ octahedron]"}, "shortest_distances_of_other_pairs_Å": {"Ba–Ba": 3.9}, "lowest_mixture_of_other_formulas": [{"formula": "BaSe", "space_group": "Fm-3m", "share_of_atoms": 0.5, "formation_energy_eV_per_atom": -2.395, "structure_is_from": "the Materials Project"}, {"formula": "BaPd", "space_group": "P6_3/mmc", "share_of_atoms": 0.5, "formation_energy_eV_per_atom": -0.565, "structure_is_from": "the Materials Project"}], "energy_above_that_mixture_meV_per_atom": 54}, "structure": {"cell": {"a": 4.511, "b": 25.43, "c": 4.677}, "sites": [["Ba", "4c", 0, 0.0613, 0.25], ["Ba", "4c", 0, 0.3179, 0.25], ["Pd", "4c", 0, 0.466, 0.25], ["Se", "4c", 0, 0.1886, 0.25]], "relaxed_in": "r²SCAN+rVV10", "before_relaxation": {"source": "a calculated one from the Alexandria database", "space_group": "Cmcm", "cell": {"a": 4.579, "b": 25.935, "c": 4.74}, "sites": [["Ba", "4c", 0, 0.0624, 0.25], ["Ba", "4c", 0, 0.317, 0.25], ["Pd", "4c", 0, 0.4673, 0.25], ["Se", "4c", 0, 0.1889, 0.25]]}}, "notes_on_the_results": {"notes": ["The states at the Fermi level are averaged over about 0.1 eV. Its bands overlap so little that this average may be what gives it most of them, so they and the Sommerfeld coefficient are only rough.", "Through its 1 Se, Ba1 shares corners with 5 Ba (Ba–Se–Ba 87 to 180°). Through its 5 Se, Ba2 shares edges with 8 Ba, and corners with 9 Ba (Ba–Se–Ba 87 to 180°). That count leaves out Pd.", "No moments survive from a start with parallel spins.", "It has no gap, as the valence and conduction bands overlap, by at least 0.08 eV.", "Its bands, in r²SCAN+rVV10, touch or overlap only slightly, and that functional can close a real gap."], "on_the_method": {"known_error": "On compounds with a large volume per atom in our tests, it missed measured formation enthalpies by 0.06 eV per atom and volumes by 1.7% on average. Its competing phases and elements may have used any of our builds. Put on one zero, their energies agreed within 0.13 meV per atom in nine of ten, but about one magnetic run in fifty ended in another state."}}, "run_times": {"relaxation_and_ground_state": ["The learned potential PET-MAD, first guess at the structure, which DFT may not use (8 atoms): 16 s on 4 vCPUs (AMD EPYC).", "r²SCAN+rVV10 single point, 2 runs (8 atoms): 15 s (30 k-points, spin-polarised) and 15 s (160 k-points, light settings) on 4 vCPUs (AMD EPYC).", "r²SCAN+rVV10 single point, 2 runs (8 atoms): 9 s (432 k-points) and 11 s (160 k-points, spin-polarised, light settings) on 16 vCPUs (AMD EPYC).", "r²SCAN+rVV10 relaxation (8 atoms, 160 k-points, 5 steps): 13 s on 16 vCPUs (AMD EPYC).", "r²SCAN+rVV10 single point with band energies, 3 runs (8 atoms, 243 k-points): from 9 s (bands at 45 k-points) to 14 s (bands at 154 k-points) on 16 vCPUs (AMD EPYC), summing to 35 s.", "r²SCAN+rVV10 single point with band energies (8 atoms, 243 k-points, bands at 17 k-points): 18 s on 4 vCPUs (AMD EPYC).", "Together these used 22 vCPU-minutes."]}}